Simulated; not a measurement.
{"formula": "CsK2AlF6", "space_group": "P2_1/c", "property": "band gap", "method": {"name": "HSE06, without phonons or spin–orbit coupling, but for the values that name the coupling", "program": "dft"}, "notes": ["Coordinates of k are in the reciprocal axes of the conventional cell."], "values": {"band_gap_eV": 8.34, "gap_type": "indirect", "valence_top_at": "zone-boundary point k = (0.5, 0, 0)", "conduction_bottom_at": "Γ", "least_direct_gap_eV": 8.4, "least_direct_gap_at": "Γ", "band_gap_with_spin_orbit_eV": 8.34}, "structure": {"cell": {"a": 6.111, "b": 6.649, "c": 10.4, "beta": 125}, "sites": [["Cs", "2a", 0, 0, 0], ["K", "4e", 0.2227, 0.0187, 0.729], ["Al", "2d", 0.5, 0, 0.5], ["F", "4e", 0.2398, 0.1478, 0.488], ["F", "4e", 0.2479, 0.6886, 0.8721], ["F", "4e", 0.4449, 0.1305, 0.3295]], "relaxed_in": "r²SCAN", "starting_structure": "a calculated one from the Alexandria database"}, "ground_state": {"method": "r²SCAN", "program": "dft", "energy_above_hull_meV_per_atom": 50, "band_gap_eV": 7.05, "magnetic_order": "none"}, "notes_on_the_results": {"notes": ["Spin–orbit coupling doesn't change the gap in r²SCAN on this structure, and so is taken not to change HSE06's."], "on_the_method": {"known_error": "In our tests on 19 halides to which it gave over 6 eV, HSE06 was 2 eV narrower than the measured gap on average."}}, "run_times": {"this_property": ["HSE06 single point with band energies (20 atoms, 18 k-points, bands at 6 k-points): 19 s on 16 vCPUs (Intel Xeon).", "r²SCAN+SOC single point with band energies (20 atoms, 36 k-points, with a search for the band edges over many further k-points): 26 s on 16 vCPUs (Intel Xeon).", "Together these used 12 vCPU-minutes.", "Of these, the runs added for a study of the band edges with spin–orbit coupling (methods run: r²SCAN+SOC) used 6.9 vCPU-minutes.", "A calculation may also rest on runs that weren't added for it."]}}